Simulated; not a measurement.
{"formula": "RbNaZrTe3", "space_group": "C2/c", "property": "orbital make-up of the electronic states", "method": {"name": "r²SCAN+rVV10, with Löwdin's projections of the states", "program": "our DFT code", "known_error": "In our tests on 61 crystals, our DFT code and VASP agreed within 0.05 eV on a centre and 1 point on a share nine times in ten, but another choice of orbitals often changes a share by 10 to 60% of itself, and typically moves a centre by 0.1 eV, or by 0.3 for an early metal's d and 0.7 for a metal's p."}, "notes": ["Our DFT code projects the states on free atoms' orbitals, made orthogonal by Löwdin's method, and our own script averages over energy, so counts and shares are approximate.", "A shell's centre is the mean energy of the middle 80% of its filled states, over all its element's atoms, and its marks are the means around their 10% and 90% points. Its count includes its share of the bonds, so a formally empty shell has one too.", "Energies are from the valence-band top, and states are counted down to −17 eV. A shell may have gaps between its marks, so its centre is a mean and needn't be a level. Weight in a distant band can pull a mark far out, and the centre too.", "The shares of the highest filled and the lowest empty state are means over any states that are degenerate with them. Those within 0.3 eV can differ, since a flatter band nearby can outweigh that state.", "The rest of the states lies in shells that aren't named, such as most elements' outer s, or in no orbital, as between the atoms. Most metals' empty p shells aren't projected on, so their neighbours' counts and shares take in part of that weight.", "These states are calculated without spin–orbit coupling, which would split Rb 4p and Te 5p.", "The remaining notes are on the crystal's structure and ground state.", "Without spin–orbit coupling, a narrow gap in r²SCAN+rVV10 of a compound of Sb, Te, Hg or Tl can be too wide as well as too narrow."], "structure": {"cell": {"a": 7.776, "b": 15.55, "c": 7.572, "beta": 104.45}, "sites": [["Rb", "4e", 0, 0.2504, 0.25], ["Na", "4e", 0, 0.5799, 0.25], ["Zr", "4e", 0, 0.9474, 0.25], ["Te", "4e", 0, 0.773, 0.25], ["Te", "8f", 0.2407, 0.0482, 0.5075]], "relaxed_in": "r²SCAN+rVV10", "starting_structure": "a calculated one, made by putting other elements into a structure from the Materials Project or the Crystallography Open Database and relaxing it with the learned potential PET-OMat"}, "values": {"filled_shells": {"Rb 4p": {"electrons_per_atom": 6.0, "centre_eV": -11.23, "lower_mark_eV": -11.4, "upper_mark_eV": -11.0}, "Zr 4d": {"electrons_per_atom": 2.8, "centre_eV": null, "lower_mark_eV": null, "upper_mark_eV": -1.1}, "Te 5s": {"electrons_per_atom": 1.8, "centre_eV": -10.37, "lower_mark_eV": -11.1, "upper_mark_eV": -9.4}, "Te 5p": {"electrons_per_atom": 4.8, "centre_eV": -1.9, "lower_mark_eV": -3.2, "upper_mark_eV": -0.6}}, "shares_within_0.3_eV_of_the_valence_band_top_percent": {"Te 5p": 95, "Zr 4d": 2, "Te 5s": 1, "the rest": 3}, "shares_within_0.3_eV_of_the_conduction_band_bottom_percent": {"Zr 4d": 76, "Te 5p": 15, "Te 5s": 1, "the rest": 9}, "shares_of_the_highest_filled_state_percent": {"Te 5p": 98, "the rest": 1}, "shares_of_the_lowest_empty_state_percent": {"Zr 4d": 76, "Te 5p": 13, "the rest": 11}}, "ground_state": {"method": "r²SCAN+rVV10", "program": "our DFT code", "energy_above_hull_meV_per_atom": 43, "magnetic_order": "none"}, "notes_on_the_results": {"notes": ["Part of Zr 4d lies far down, among the s bands, which pull its lower mark down to −6.5 eV, and can pull its centre too, which comes out at −2.32 eV, so neither is given as a value.", "The highest energy at which Rb 4p holds most of the states is −11.12 eV, with no empty range between that and the next filled states."]}, "run_times": {"this_property": ["Our DFT code, r²SCAN+rVV10 single point with density of states (12 atoms, 4×4×4 k-mesh, 8×8×8 k-mesh for the density of states): 57 s on 16 vCPUs (Intel Xeon)."]}}